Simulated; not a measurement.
{"formula": "VMoRu2", "space_group": "P4/mmm", "property": "orbital make-up of the electronic states", "method": {"name": "r²SCAN, with Löwdin's projections of the states", "program": "our DFT code", "known_error": "In our tests on 61 crystals, our DFT code and VASP agreed within 0.05 eV on a centre and 1 point on a share nine times in ten, but another choice of orbitals often changes a share by 10 to 60% of itself, and typically moves a centre by 0.1 eV, or by 0.3 for an early metal's d and 0.7 for a metal's p."}, "notes": ["Our DFT code projects the states on free atoms' orbitals, made orthogonal by Löwdin's method, and our own script averages over energy, so counts and shares are approximate.", "A shell's centre is the mean energy of the middle 80% of its filled states, over all its element's atoms, and its marks are the means around their 10% and 90% points. Its count includes its share of the bonds, so a formally empty shell has one too.", "Energies are from the Fermi level, and states are counted down to −12 eV, or −17 for V 3d and Mo 4d. A shell may have gaps between its marks, so its centre is a mean and needn't be a level. Weight in a distant band can pull a mark far out, and the centre too.", "Densities of states are of both spins, and are converged to about 5%, except beside narrow peaks and in dips. Those at the Fermi level are averaged over about 0.1 eV, so beside a steep edge they take in its tail.", "The rest of the states lies in shells that aren't named, such as most elements' outer s, or in no orbital, as between the atoms. Most metals' empty p shells aren't projected on, so their neighbours' counts and shares take in part of that weight."], "values": {"filled_shells": {"V 3d": {"electrons_per_atom": 3.8, "centre_eV": -3.13, "lower_mark_eV": -5.1, "upper_mark_eV": -0.9}, "Mo 4d": {"electrons_per_atom": 5.1, "centre_eV": -2.7, "lower_mark_eV": -5.0, "upper_mark_eV": -0.6}, "Ru 4d": {"electrons_per_atom": 7.2, "centre_eV": -3.25, "lower_mark_eV": -5.1, "upper_mark_eV": -1.1}}, "states_at_the_fermi_level_per_eV_per_atom": 0.54, "mean_states_per_eV_per_atom_in_ranges_from_the_fermi_level": {"−1.5 to 0 eV": 0.8, "−0.3 to 0 eV": 0.59, "0 to 0.3 eV": 0.73, "0 to 1.5 eV": 1.37}, "shares_at_the_fermi_level_percent": {"Ru 4d": 40, "V 3d": 26, "Mo 4d": 25, "the rest": 9}, "states_at_the_fermi_level_per_eV_per_atom_of_its_element": {"V 3d": 0.55, "Mo 4d": 0.53, "Ru 4d": 0.43}}, "structure": {"cell": {"a": 2.875, "c": 6.796}, "sites": [["V", "1a", 0, 0, 0], ["Mo", "1b", 0, 0, 0.5], ["Ru", "2h", 0.5, 0.5, 0.2182]], "relaxed_in": "r²SCAN", "starting_structure": "a calculated one from the Alexandria database"}, "ground_state": {"method": "r²SCAN", "program": "our DFT code", "energy_above_hull_meV_per_atom": 80, "magnetic_order": "none"}, "notes_on_the_results": {"notes": ["Within 1.5 eV of the Fermi level the density of states, per eV and atom and averaged over about 0.1 eV, is highest (1.72) at +1.30 eV. Within 1.5 eV of the Fermi level it is lowest (0.51) at +0.05 eV."]}, "run_times": {"this_property": ["Our DFT code, r²SCAN single point with density of states (4 atoms, 864 k-points, 5,290-point k-mesh for the density of states): 17 s on 4 vCPUs (AMD EPYC)."]}}